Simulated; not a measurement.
{"formula": "Bi4O3(BO3)2", "space_group": "P2_1/c", "property": "Bader charges", "method": {"name": "r²SCAN, with Bader's analysis of the density", "program": "our DFT code", "known_error": "In our tests on over 100 crystals, our DFT code's and VASP's mean charges of an element differed by 0.01 e in the median, and by about 0.3 e at most, in perchlorates, where our DFT code's match a calculation with all the electrons."}, "notes": ["Sites are numbered by element in the order of the structure's list, and are given only where an element's atoms differ by 0.05 e or more.", "A Bader charge is not an oxidation state: in a salt it's usually smaller, and in an alloy it also counts how the atoms share the space.", "Our own script averages the atoms' charges, and gives any maximum of the density on a bond between two like atoms of a non-metal or metalloid to those atoms.", "The values leave out spin–orbit coupling.", "The remaining notes are on the crystal's structure and ground state.", "With spin–orbit coupling a gap in r²SCAN is usually too narrow, so it needn't be nearer the real one than the gap without."], "caution": "The crystal's structure or ground state is in some doubt; see the notes after the results.", "structure": {"cell": {"a": 11.14, "b": 6.635, "c": 11.083, "beta": 90.89}, "sites": [["Bi", "4e", 0.0036, 0.0769, 0.1585], ["Bi", "4e", 0.1565, 0.5639, 0.0199], ["Bi", "4e", 0.3053, 0.0489, 0.9908], ["Bi", "4e", 0.492, 0.0167, 0.3467], ["B", "4e", 0.2518, 0.2346, 0.7661], ["B", "4e", 0.2754, 0.7423, 0.2453], ["O", "4e", -0.0003, 0.6036, 0.8946], ["O", "4e", 0.1165, 0.5996, 0.5041], ["O", "4e", 0.1595, 0.678, 0.2206], ["O", "4e", 0.1783, 0.2299, 0.8665], ["O", "4e", 0.2123, 0.1847, 0.1586], ["O", "4e", 0.3127, 0.7119, 0.8604], ["O", "4e", 0.3524, 0.7449, 0.6481], ["O", "4e", 0.3645, 0.1568, 0.7828], ["O", "4e", 0.421, 0.1547, 0.5135]], "relaxed_in": "r²SCAN", "starting_structure": "a measured one from the Crystallography Open Database"}, "values": {"mean_charges_e": {"Bi": 1.99, "B": 2.4, "O": -1.42}, "charges_of_unlike_sites_e": {"O1": -1.24, "O2": -1.24, "O3": -1.49, "O4": -1.48, "O5": -1.5, "O6": -1.52, "O7": -1.51, "O8": -1.53, "O9": -1.25}, "mean_basin_volumes_Å3": {"Bi": 18.7, "B": 1.5, "O": 14.1}}, "ground_state": {"method": "r²SCAN", "program": "our DFT code", "energy_above_hull_meV_per_atom": 0, "magnetic_order": "none"}, "notes_on_the_results": {"notes": ["The remaining notes are on the crystal's structure and ground state.", "The ground state's band edges weren't searched for again with spin–orbit coupling, so its gap with that may be too wide.", "Without spin–orbit coupling, a wide gap in r²SCAN of an oxide of Bi is typically within about 10% of the measured edge of absorption."]}, "run_times": {"this_property": ["Our DFT code, r²SCAN single point with Bader charges (60 atoms, 54 k-points): 61 s on 16 vCPUs (AMD EPYC)."]}}